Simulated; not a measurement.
{"fragment": "CH3CCH2N(CH3)CH3", "formula": "C5H11N", "face": "Ni₂Al₃(10-11)", "about": "Part of a network of reactions for the thermal atomic layer deposition of Ni2Al3 on itself. The slab was cut from the crystal at rev-vdW-DF2's lattice (a = 4.023, c = 4.895 Å), and is 8.5 Å thick, with its lowest 56% of atoms held and Al outermost. In rev-vdW-DF2 it had the lowest surface energy of 27 endings of 9 low-index faces that aren't polar, each in its smallest cell, at chemical potentials midway between those of the film's equilibria with its two neighbouring solids. In rev-vdW-DF2's tests of this slab with Cl, CO and an adatom, a finer k-mesh than the energies' moved an energy of adsorption by up to 0.01 eV (0.9%), a wider cell (where the site was the same) by 0.01 eV (0.9%), and more held layers by 0.04 eV (2.9%), where the percentages are of those energies' mean size.", "method": "Plane-wave PAW DFT. rev-vdW-DF2 made the structures and vibrations, from starts that learned potentials proposed, and r²SCAN+rVV10, optB88-vdW and RPBE are single points on those structures. optB88-vdW is close kin to rev-vdW-DF2, so their agreement shows little, and RPBE has no dispersion, so it binds large fragments too weakly. A star marks what is adsorbed. Each fragment is alone in its cell on a clean face, where a film that grows is crowded and rough. Energies are electronic, with no zero-point energy unless they say so. The slab is Al60Ni30, with its lowest 50 atoms held, in a cell of 1.21 nm² by 25 Å, with a dipole correction. Its k-mesh is 2×2 shifted for structures and 3×3 for energies, which are extrapolated from a Gaussian smearing of 0.2 eV. Each energy had a search for lower electronic states. rev-vdW-DF2's also tested for a magnet, and the other methods have spin only where it found one. Free molecules and solids were relaxed in rev-vdW-DF2 too, in cells and meshes of their own, and each method has one cutoff for them and the slab. Atoms count as bonded within 1.22 times the sum of their covalent radii plus 0.1 Å, and hollows of different stacking aren't told apart. Wavenumbers are with the slab held still, so by the reduced mass the stretch of a bond to one of its atoms is too low, by up to about half where that atom is much the lighter.", "search": "The learned potential PET-MAD relaxed 112 starts, which were made by docking it at random sites. It then tried 96 changes to the lowest. Another learned potential relaxed 144 more starts. DFT relaxed 4 of the proposed structures.", "known_errors": ["Against 9 binding energies of H, O and small molecules on Ru, Rh and Ir, derived from measurements, the mean absolute error was 0.33 eV (29% of the mean size) in rev-vdW-DF2, 0.49 (43%) in r²SCAN+rVV10, 0.33 (29%) in optB88-vdW and 0.29 (25%) in RPBE. In rev-vdW-DF2, all of them were too strong. RPBE's error is mostly that of NH₃ and two alkanes, which it binds too weakly or not at all. In rev-vdW-DF2, 7 differences between them of over 0.2 eV (0.61 on average) were 25% off, and 100% had the right sign. So rev-vdW-DF2 missed our pass mark (0.2 eV and 25%, with differences under 50% off and 85% right in sign). Trends between faces are barely tested. No measured case had a halogen, a precursor or a large ligand, or was on Mo or a compound.", "A random 75 early fragments were searched again, about three times as hard and from another seed. In rev-vdW-DF2 that found a state over 0.1 eV lower (3% of a mean formation energy) in 6 of them, by at most 0.8 eV. The larger ones among them had had about 50 to 65 starts on PET-MAD, where later ones have 112."], "first_starts_that_became_something_else_on_PET-MAD": {"cyclo[C(CH3)CH2N(CH3)2]*": 1, "CH3CCHN(CH3)CH3* + H*": 1}, "formation_energy_eV": {"reaction": "5 CH4(g) + NH3(g) → CH3CCH2N(CH3)CH3* + 6 H2(g)", "rev-vdW-DF2": 3.03, "r²SCAN+rVV10": 3.57, "optB88-vdW": 2.92, "RPBE": 5.04, "range": "2.12 eV, 58% of their mean size (0.65 eV without RPBE)", "signs": "agree"}, "in_rev-vdW-DF2": {"bonded": "C to 2 Al; N to 1 Al", "bonds_to_the_slab_Å": {"C5–Al(s)": [2.07, 2.08], "N9–Al(s)": [2.15]}, "own_bonds_Å": {"C1–C5": 1.53, "C5–C6": 1.53, "C6–N9": 1.52, "N9–C10": 1.48, "N9–C14": 1.49}, "bader_charge_e": -1.49, "bader_charges_e": {"C1": 0.02, "C5": -1.15, "C6": 0.24, "N9": -1.11, "C10": 0.28, "C14": 0.27}, "work_function_eV": {"clean": 3.87, "with_it": 3.32}, "largest_move_of_a_slab_atom_Å": 0.53, "wavenumbers_cm-1": "89 116 131 150 201 224 248 257 270 282 324 389 404 460 486 553 794 876 896 927 993 1010 1042 1077 1087 1123 1160 1197 1271 1321 1351 1374 1402 1411 1419 1420 1431 1434 1442 1446 2829 2860 2870 2902 2907 2914 2923 2980 2993 3014 3026", "poses_and_their_eV_above_it_on_the_structures_mesh": [["C to 2 Al; N to 1 Al", 0.0], ["C to 2 Al; N to 1 Al", 0.17], ["C to 2 Al; N to 1 Al", 0.22], ["C to 2 Al; N to 1 Al", 0.25]], "structure_Å": "C1 0.00 0.00 2.88; H2 0.98 0.23 2.41; H3 0.18 -0.83 3.59; H4 -0.27 0.89 3.48; C5 -1.07 -0.36 1.84; C6 -2.37 -0.75 2.54; H7 -2.73 -1.76 2.26; H8 -2.22 -0.78 3.64; N9 -3.59 0.14 2.30; C10 -3.33 1.49 2.86; H11 -3.20 1.42 3.95; H12 -4.17 2.15 2.63; H13 -2.42 1.90 2.41; C14 -4.73 -0.44 3.06; H15 -4.48 -0.48 4.13; H16 -4.94 -1.45 2.69; H17 -5.62 0.19 2.91; Al(s) -0.58 -1.68 0.30; Al(s) -1.18 0.91 0.21; Al(s) -3.98 0.10 0.19"}, "run_times": ["a search for a fragment's poses with the learned potential PET-MAD (107 atoms): 700 s on 16 vCPUs (AMD EPYC).", "relaxations with a learned potential, and not DFT (107 atoms): 24 s on one shared H100.", "rev-vdW-DF2 relaxation of a slab, 5 runs (90 to 107 atoms): 31 to 115 s each on 16 vCPUs (AMD EPYC, Intel Xeon).", "rev-vdW-DF2 single point on a slab, with a search for lower electronic states, 3 runs (90 to 107 atoms): 43 to 650 s each on 16 vCPUs (AMD EPYC, Intel Xeon).", "r²SCAN+rVV10 single point on a slab, with a search for lower electronic states, 2 runs (90 to 107 atoms): 135 to 145 s each on 16 vCPUs (AMD EPYC).", "optB88-vdW single point on a slab, with a search for lower electronic states, 2 runs (90 to 107 atoms): 32 to 71 s each on 16 vCPUs (AMD EPYC).", "RPBE single point on a slab, with a search for lower electronic states, 2 runs (90 to 107 atoms): 42 to 48 s each on 16 vCPUs (AMD EPYC).", "rev-vdW-DF2 force constants of an adsorbate by finite differences in the DFT code, 3 runs (107 atoms): 459 to 720 s each on 16 vCPUs (AMD EPYC, Intel Xeon)."]}